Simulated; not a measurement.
{"formula": "YScO3", "space_group": "P6_3/mmc", "property": "Seebeck coefficient against doping and temperature", "of": {"carriers": "electrons"}, "method": {"name": "Boltzmann equation at a constant relaxation time, on HSE06's bands with spin–orbit coupling, as our own script fitted them to its levels and r²SCAN's", "program": "The DFT code and BoltzTraP2 26.3.1", "known_error": "In our only tests with gaps over 1 eV in r²SCAN, on three oxides and TiCoSb, whose gaps reach 2.2 eV, it fell short of all 14 measured coefficients, typically by a third. Our checks add no k-points between the lines that a note describes, so a value can occasionally be off by several times what they show, above all where many bands cross near an edge, as in a supercell."}, "notes": ["Each mass is that of one parabolic band with as many electrons and the same conductivity or Seebeck coefficient.", "While one sign of carrier conducts, the coefficient depends on how the relaxation time changes with energy, and not on its length. The second set of values has scattering in proportion to the density of states, which in doped crystals missed measurements by more, nearly always falling short, and sometimes had the wrong sign.", "The highest power factor is sought among the dopings of 10¹⁷ to 10²¹ per cm³ that give the coefficient the carriers' own sign, and leave the Fermi level within 0.5 eV of the gap.", "Doping only moves the Fermi level in the static crystal's bands, which is crude at 10²¹ per cm³. Phonon drag and polarons are left out, and whether the crystal can be so doped or so heated isn't calculated.", "The remaining notes are on the crystal's structure and ground state.", "The gap in r²SCAN is typically 20 to 30% too narrow, by our tests."], "caution": "Some of these results are doubtful; see the notes after them.", "structure": {"cell": {"a": 3.566, "c": 12.27}, "sites": [["Y", "2a", 0, 0, 0], ["Sc", "2c", "1/3", "2/3", 0.25], ["O", "2b", 0, 0, 0.25], ["O", "4f", "1/3", "2/3", 0.0825]], "relaxed_in": "r²SCAN", "starting_structure": "a calculated one from the Materials Project"}, "values": {"net_doping_per_cm3": [1e+18, 1e+19, 1e+20, 1e+21], "seebeck_coefficient_microvolt_per_K": {"300 K": [-632, -433, -235, -58], "600 K": [-692, -493, -295, -103], "900 K": [-727, -528, -330, -135]}, "seebeck_coefficient_with_scattering_by_density_of_states_microvolt_per_K": {"300 K": [-623, -425, -230, -55], "600 K": [-686, -488, -290, -98], "900 K": [-720, -522, -324, -128]}, "seebeck_coefficient_by_axis_microvolt_per_K": {"a": {"300 K": [-632, -433, -235, -58], "600 K": [-692, -493, -295, -103], "900 K": [-727, -528, -330, -135]}, "c": {"300 K": [null, null, null, null], "600 K": [null, null, null, null], "900 K": [null, null, null, null]}}, "conductivity_over_relaxation_time_1e18_per_ohm_m_s": {"300 K": [0.031, 0.31, 3.1, 31], "600 K": [0.031, 0.31, 3.1, 30], "900 K": [0.031, 0.31, 3.0, 30]}, "conductivity_over_relaxation_time_by_axis_1e18_per_ohm_m_s": {"a": {"300 K": [0.047, 0.47, 4.7, 46], "600 K": [0.046, 0.46, 4.6, 46], "900 K": [0.046, 0.46, 4.6, 45]}, "c": {"300 K": [null, null, null, null], "600 K": [null, null, null, null], "900 K": [null, null, null, null]}}, "fermi_level_above_the_conduction_band_bottom_eV": {"300 K": [-0.13, -0.07, -0.01, 0.13], "600 K": [-0.31, -0.19, -0.06, 0.12], "900 K": [-0.49, -0.32, -0.13, 0.11]}, "conductivity_mass_in_electron_masses": {"300 K": [0.91, 0.91, 0.9, 0.92], "600 K": [0.91, 0.91, 0.91, 0.93], "900 K": [0.92, 0.92, 0.92, 0.94]}, "seebeck_mass_in_electron_masses": {"300 K": [2.9, 2.9, 2.8, 2.0], "600 K": [2.3, 2.3, 2.3, 1.9], "900 K": [2.0, 2.0, 2.0, 1.8]}, "highest_power_factor_over_relaxation_time_1e10_W_per_m_K2_s": {"300 K": 20, "600 K": 38, "900 K": 57}, "doping_at_that_power_factor_per_cm3": {"300 K": 2e+20, "600 K": 4e+20, "900 K": 7e+20}, "seebeck_coefficient_at_that_power_factor_microvolt_per_K": {"300 K": -167, "600 K": -167, "900 K": -169}, "gap_of_these_bands_eV": 4.91}, "ground_state": {"method": "r²SCAN", "program": "dft", "energy_above_hull_meV_per_atom": 37, "magnetic_order": "none"}, "notes_on_the_results": {"notes": ["The bands are r²SCAN's, corrected by a fit to HSE06's own levels at 41 k-points. Near the edges the fit misses a point that is left out of it by about 2 meV, on average.", "The bands have a gap of 4.91 eV.", "The sums count the calculated bands' states within 1.2 eV of the band edges, with BoltzTraP2's limit on the Fermi function's argument (fd._FD_XMAX) set to 60. For the second set, our script finds the mean squared velocity at each energy in bins of 0.005 meV, on up to eight randomly shifted k-meshes.", "BoltzTraP2 interpolated the bands from 392 k-points that symmetry leaves distinct, and misses further points near the edges by about 1 meV. The crystal's lattice planes lie up to 12.3 Å apart, so each k-point near a band edge was put on a line of 12 across the zone, at right angles to those planes. As a check, the sums were repeated with lines of half as many, and with a Fourier series that is smoother from one line to the next, each time with other random shifts. That changes the given tables of Seebeck coefficients and conductivities by 2% or less, with a coefficient's size taken as at least 86 μV/K and at most 500. The values along an axis are null wherever it conducts under 2% as well as the best, since the fit's errors of a few meV can exceed the bands' own dispersion along it.", "The values without an axis are for grains of all orientations side by side. It can conduct under 5% as well along c as it does at best, so the coefficient there is of little use.", "The remaining notes are on the crystal's structure and ground state.", "Another structure of this formula, one from the Materials Project in space group Pnma, lies 21 meV per atom below the crystal."]}, "run_times": {"this_property": ["r²SCAN+SOC single point with band energies, 5 runs (10 atoms, 98 k-points): from 10 s (bands at 24 k-points) to 17 s (bands at 120 k-points) on 16 vCPUs (AMD EPYC), summing to 66 s.", "r²SCAN+SOC single point with band energies, 2 runs (10 atoms, 98 k-points): 20 s (bands at 10 k-points) and 23 s (bands at 14 k-points) on 4 vCPUs (AMD EPYC).", "Gaussian-process model of a hybrid's correction to the bands, 3 runs: 1 s each on 4 vCPUs (AMD EPYC), summing to 3 s.", "HSE06+SOC single point with band energies, 2 runs (10 atoms, 50 k-points, light settings): 52 s (bands at 13 k-points) and 62 s (bands at 18 k-points) on 16 vCPUs (AMD EPYC).", "BoltzTraP2, band interpolation and Boltzmann transport, 3 runs (10 atoms, 8 bands): from 21 s to 23 s (both of those: 392 irreducible k-points) on 4 vCPUs (AMD EPYC), summing to 67 s.", "Together these used 56 vCPU-minutes."]}}